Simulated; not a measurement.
{"reaction": "Ru(EtCp)(dmpd) → Ru(EtCp) + dmpd", "what": "Loss of dmpd from (2,4-dimethylpentadienyl)(ethylcyclopentadienyl)ruthenium (DER) as a radical, in the gas", "ligands": {"EtCp": "ethylcyclopentadienyl", "dmpd": "2,4-dimethylpentadienyl"}, "about": "Each species is calculated as one uncharged molecule in vacuum, in its lowest form found, whatever its form in a real solid, liquid or vapour. Molecules are chosen to fill series, and some have never been made.", "series": ["Loss of dmpd from Ru(dmpd)Z as a radical, in the gas"], "method": {"program": "The DFT code, in Gaussian basis sets, with all electrons and scalar relativity (X2C).", "structures": "Shapes, conformers and spins were searched with the learned potential OrbMol-v2. The lowest few of each spin were then relaxed in PBE0-D3(BJ), which also gave the harmonic vibrations. That used x2c-TZVPPall on C and H, and the energies' basis on other atoms.", "energies": "Single points on those structures, each with a search for lower electronic states, in x2c-TZVPPall (quadruple zeta from K on) with added diffuse functions, and with no counterpoise correction. Open shells are unrestricted, and so is a singlet where that lowers it. Each species has the spin that is lowest in ωB97M-V, which is the main method. ωB97M(2) is a double hybrid. Its second-order term can fail badly for a partly filled d shell, above all in the first row.", "CCSD(T)": "On restricted Hartree–Fock orbitals, in x2c-TZVPPall, plus MP2's change on going to x2c-QZVPPall with added diffuse functions. Hf to Hg instead have cc-pwCVTZ-PP and cc-pwCVQZ-PP, with core potentials. The valence is correlated, with any shells just under it, and the rest is frozen. It isn't extrapolated to a complete basis.", "thermal_terms": "An ideal gas at 1 bar, of rigid rotors with PBE0-D3(BJ)'s unscaled harmonic vibrations. The entropy of modes under about 100 cm⁻¹ is damped by Grimme's formula. Only one conformer counts, so entropies and free energies of floppy molecules are rough. All the methods share these terms, and the spin–orbit shift.", "charges_and_bond_orders": "Intrinsic charges and spin populations come from the DFT code's own form of intrinsic atomic orbitals, and bond orders are Wiberg–Mayer indices in similar orbitals.", "spin_orbit_coupling": "Its shift is that of self-consistent two-component PBE0, in a triple-zeta basis with spin–orbit core potentials on heavy atoms. A light degenerate radical has its first-order lowering instead, and a free F, Cl or Br atom has its hydride's shift plus that lowering (an atom's from the DFT code's built-in PBE atom)."}, "check_against_measurements": "This reaction counts as unchecked, as the check had too few cases like it. On 30 measured transition metals' bond enthalpies (nearly all to F, Cl or methyl, and none of them to Zr or Hf), ωB97M-V is off by a mean of 18 kJ/mol (4.8%), and passes the marks that were set beforehand.", "check_of_the_search": "Of 139 random reactions that were searched again, with 2.5 times the effort and other random starts, 0 of 263 species and 2 of 32 saddles came out over 4 kJ/mol lower. The largest fall in a barrier was 41 kJ/mol (13%). The reaction enthalpies moved by a mean of 0.1 kJ/mol (0.04%). That leaves out 1 whose repeat hadn't ended.", "doubts": ["Some of these results are doubtful; see the notes after them."], "products_less_reactants": {"enthalpy_at_298_K_kJ_per_mol": {"ωB97M-V": 505.6, "PBE0-D3(BJ)": 499.1, "r²SCAN-D4": 499.0, "ωB97M(2)": 561.2, "CCSD(T)": 541.7}, "agreement": "The 5 values agree on its sign. They span 62 kJ/mol, or 12% of ωB97M-V's.", "its_parts_kJ_per_mol": {"ωB97M-V electronic energy": 522.0, "spin–orbit shift": -1.5, "PBE0-D3(BJ) zero-point energy": -19.9, "heating to 298 K": 5.0}, "PBE0-D3(BJ)_entropy_at_298_K_J_per_mol_K": 234, "ωB97M-V_Gibbs_energy_at_1_bar_kJ_per_mol": {"298 K": 436, "500 K": 388, "700 K": 341}, "D3(BJ)_dispersion's_part_of_PBE0's_value_kJ_per_mol": 29.0}, "the_broken_bond_in_PBE0-D3(BJ)": {"ligand": "dmpd", "binds": "by 5 of its 5 possible donor atoms", "distances_Å": {"Ru–C": [2.143, 2.145, 2.157, 2.158, 2.165]}, "sum_of_those_bonds'_orders": 2.08, "ligand's_intrinsic_charge_e": -0.38, "ligand's_Bader_charge_e": -0.4, "electronic_energy_to_part_the_unrelaxed_fragments_kJ_per_mol": 661, "their_relaxation_afterwards_kJ_per_mol": {"the rest": -14, "the ligand": -130}}, "ceilings_on_the_rate": {"method": "A rough ceiling, as no path was searched: the equilibrium constant, times the rate at which the two products would rejoin if every collision of hard spheres 5 Å across did so, and at most kT/h. A barrier to rejoining, a change of spin or the need to line up makes the real rate lower, perhaps by powers of ten. It's the forward rate alone, in the high-pressure limit, so a small molecule at a reactor's pressure can be far slower, and a surface far faster. The rates aren't checked against measurements, and an error of 10 kJ/mol changes one 8-fold at 300 °C. The methods share their entropies, whose error can be tenfold too, and isn't in the spread.", "200 °C": {"log10_of_the_rate_per_s": {"ωB97M-V": -33.9, "PBE0-D3(BJ)": -33.2, "r²SCAN-D4": -33.1, "ωB97M(2)": -40.0, "CCSD(T)": -37.9}, "spread_across_methods_in_powers_of_ten": 6.9, "in_ωB97M-V": {"set_by": "the products' parting", "ΔH_kJ_per_mol": 506, "log10_of_the_prefactor_of_exp(−ΔH/RT)_per_s": 21.9}}, "300 °C": {"log10_of_the_rate_per_s": {"ωB97M-V": -24.2, "PBE0-D3(BJ)": -23.6, "r²SCAN-D4": -23.6, "ωB97M(2)": -29.2, "CCSD(T)": -27.5}, "spread_across_methods_in_powers_of_ten": 5.7, "in_ωB97M-V": {"set_by": "the products' parting", "ΔH_kJ_per_mol": 505, "log10_of_the_prefactor_of_exp(−ΔH/RT)_per_s": 21.9}}, "400 °C": {"log10_of_the_rate_per_s": {"ωB97M-V": -17.4, "PBE0-D3(BJ)": -16.8, "r²SCAN-D4": -16.8, "ωB97M(2)": -21.7, "CCSD(T)": -20.2}, "spread_across_methods_in_powers_of_ten": 4.8, "in_ωB97M-V": {"set_by": "the products' parting", "ΔH_kJ_per_mol": 504, "log10_of_the_prefactor_of_exp(−ΔH/RT)_per_s": 21.8}}}, "species": [{"species": "Ru(EtCp)(dmpd)", "name": "(2,4-dimethylpentadienyl)(ethylcyclopentadienyl)ruthenium (DER)", "formula": "C14H20Ru", "spin": "singlet", "spins_tried": ["singlet", "triplet", "quintet"], "starts_relaxed": {"by the learned potential": 50, "by DFT, until clearly higher": 10}, "in_PBE0-D3(BJ)": {"bonds_to_the_centre": [{"ligand": "EtCp", "count": 1, "binds": "by 5 of its 5 possible donor atoms", "distances_Å": {"Ru–C": [2.184, 2.194, 2.194, 2.196, 2.214]}, "sum_of_those_bonds'_orders": 1.52, "ligand's_intrinsic_charge_e": -0.28}, {"ligand": "dmpd", "count": 1, "binds": "by 5 of its 5 possible donor atoms", "distances_Å": {"Ru–C": [2.143, 2.145, 2.157, 2.158, 2.165]}, "sum_of_those_bonds'_orders": 2.08, "ligand's_intrinsic_charge_e": -0.38}], "angles_degrees": {"EtCp–Ru–dmpd": [174]}, "centre's_charge_e": {"intrinsic": 0.66, "Bader": 0.68}, "dipole_moment_D": 0.98, "highest_filled_level_eV": -5.67, "orbital_gap_eV": 5.46, "zero_point_energy_kJ_per_mol": 794.5, "entropy_at_298_K_J_per_mol_K": 512, "strongest_harmonic_infrared_bands_[cm⁻¹,km/mol]": [[820, 31], [3029, 32], [3039, 72], [3126, 64], [3135, 68]], "atoms_Å": "Ru 0.000 0.000 0.000; C -0.755 1.883 0.842; C -1.859 0.993 0.677; C -2.767 0.521 1.766; C -3.389 -0.841 1.517; C -1.957 0.697 -0.707; C -0.925 1.401 -1.398; C -0.184 2.142 -0.436; H -0.428 2.300 1.782; H -2.206 0.508 2.704; H -3.559 1.267 1.899; H -2.611 -1.591 1.367; H -4.023 -0.834 0.629; H -4.010 -1.144 2.361; H -2.685 0.043 -1.160; H -0.755 1.388 -2.463; H 0.648 2.797 -0.640; C 0.215 -1.853 -1.083; C 1.432 -1.118 -1.140; C 2.002 -0.680 -2.457; C 2.065 -0.649 0.047; C 1.511 -0.682 1.359; C 2.156 0.170 2.414; C 0.302 -1.384 1.628; H -0.303 -1.953 -2.033; H 0.102 -2.718 -0.447; H 1.209 -0.567 -3.197; H 2.696 -1.436 -2.837; H 2.540 0.266 -2.378; H 2.931 -0.011 -0.092; H 2.676 1.029 1.987; H 2.882 -0.421 2.982; H 1.409 0.532 3.120; H 0.166 -2.413 1.333; H -0.154 -1.153 2.588"}}, {"species": "Ru(EtCp)", "name": "(ethylcyclopentadienyl)ruthenium", "formula": "C7H9Ru", "spin": "doublet", "⟨S²⟩_in_ωB97M-V": 0.757, "spins_tried": ["doublet", "quartet", "sextet"], "electronic_energies_of_other_low_spins_over_this_one_kJ_per_mol": {"quartet": {"ωB97M-V": 28.9, "PBE0-D3(BJ)": 29.6, "r²SCAN-D4": 30.7, "ωB97M(2)": 55.7}}, "starts_relaxed": {"by the learned potential": 74, "by DFT, until clearly higher": 6}, "in_PBE0-D3(BJ)": {"bonds_to_the_centre": [{"ligand": "EtCp", "count": 1, "binds": "by 5 of its 5 possible donor atoms", "distances_Å": {"Ru–C": [2.088, 2.118, 2.119, 2.162, 2.163]}, "sum_of_those_bonds'_orders": 2.4, "ligand's_intrinsic_charge_e": -0.33}], "centre's_charge_e": {"intrinsic": 0.33, "Bader": 0.31}, "centre's_intrinsic_spin_population": 0.81, "dipole_moment_D": 1.39, "highest_filled_level_eV": -3.97, "orbital_gap_eV": 2.3, "zero_point_energy_kJ_per_mol": 363.1, "entropy_at_298_K_J_per_mol_K": 382, "strongest_harmonic_infrared_bands_[cm⁻¹,km/mol]": [[234, 68], [796, 44], [1035, 29], [3047, 52], [3127, 58]], "atoms_Å": "Ru 0.000 0.000 0.000; C -1.252 1.601 0.737; C -1.116 1.620 -0.699; C -2.244 1.571 -1.675; C -2.826 2.956 -1.947; C 0.262 1.885 -1.028; C 0.990 1.863 0.186; C 0.053 1.689 1.278; H -2.178 1.511 1.284; H -1.893 1.129 -2.611; H -3.028 0.913 -1.289; H -2.064 3.623 -2.354; H -3.203 3.406 -1.027; H -3.649 2.903 -2.662; H 0.658 2.043 -2.020; H 2.056 2.000 0.294; H 0.312 1.675 2.327"}}, {"species": "dmpd", "name": "2,4-dimethylpentadienyl radical", "formula": "C7H11", "smiles": "[CH2]C(C)=CC(=C)C", "spin": "doublet", "⟨S²⟩_in_ωB97M-V": 0.806}], "notes_on_the_results": {"doubts": ["ωB97M-V's reaction energy is 36 kJ/mol below CCSD(T)'s 558 (both electronic), so the main value is unsure.", "The reaction energy by ωB97M(2) lies 56 kJ/mol outside the range of ωB97M-V, PBE0-D3(BJ) and r²SCAN-D4. Either side may be wrong, as where one determinant describes a species badly."]}, "run_times": ["search over shapes, conformers and spins, with the learned potential OrbMol-v2, 3 runs (17 to 35 atoms): 81 to 412 s each on 4 vCPUs (AMD EPYC).", "PBE0-D3(BJ) relaxations and vibrations, in the DFT code (35 atoms): 1,211 s on 16 vCPUs (AMD EPYC).", "single points in four functionals, with PBE0's charges and bond orders, in the DFT code (35 atoms): 325 s on 16 vCPUs (AMD EPYC).", "PBE0-D3(BJ) relaxations and vibrations, in the DFT code, 2 runs (17 to 18 atoms): 41 to 826 s each on 8 vCPUs (AMD EPYC).", "single points in four functionals, with PBE0's charges and bond orders, in the DFT code, 3 runs (17 to 18 atoms): 38 to 358 s each on 8 vCPUs (AMD EPYC).", "PBE0 single points without and with spin–orbit coupling, in the DFT code (35 atoms): 20 s on 16 vCPUs (AMD EPYC).", "CCSD(T) in a triple-zeta basis, and MP2 in a quadruple-zeta one, in the DFT code (35 atoms): 172 s on one H200.", "PBE0 single points without and with spin–orbit coupling, in the DFT code (17 atoms): 96 s on 8 vCPUs (AMD EPYC).", "CCSD(T) in a triple-zeta basis, and MP2 in a quadruple-zeta one, in the DFT code, in which at least one calculation stopped for want of memory (17 atoms): 970 s on 16 vCPUs (AMD EPYC).", "CCSD(T) in a triple-zeta basis, and MP2 in a quadruple-zeta one, in the DFT code (17 atoms): 2,034 s on 32 vCPUs (AMD EPYC).", "PBE0 single points without and with spin–orbit coupling, in the DFT code (18 atoms): 74 s on 4 vCPUs (AMD EPYC).", "CCSD(T) in a triple-zeta basis, and MP2 in a quadruple-zeta one, in the DFT code (18 atoms): 644 s on 16 vCPUs (AMD EPYC).", "PBE0-D3(BJ) single points of the two unrelaxed fragments, in the DFT code (17 atoms): 20 s on 8 vCPUs (AMD EPYC)."]}